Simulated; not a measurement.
{"formula": "La3InCrS7", "space_group": "P1", "property": "lattice thermal conductivity", "of": {"temperature_K": 300}, "method": {"name": "the phonons' Boltzmann equation with three-phonon, four-phonon and isotope scattering but none by spins, and wave-like tunnelling between branches, on forces from r²SCAN", "program": "The DFT code, phono3py 4.13 and FourPhonon 1.3, with our own scripts for the force constants", "known_error": "In our test of r²SCAN near 300 K on 7 crystals with such strongly damped phonons, it was typically a factor of 1.4 from the measured value, and mostly too low. None of those was a metal or a magnet, or held hydrogen."}, "notes": ["The crystal is taken as perfectly ordered, and any mixing of its elements on one kind of site, as in a solid solution, would usually lower the conductivity, and greatly if their masses differ widely.", "The conductivity is a mean over directions, for the perfect lattice as it is at 0 K, whether or not that survives to this temperature.", "The force constants were fitted to the forces in 142 randomly displaced supercells, with Born charges found by perturbation theory with PBEsol+U, on the crystal as relaxed in that, with a U of 2.8 eV on Cr.", "The forces are those of the ferrimagnetic state that was calculated, at 0 K. Heat that the spins carry is left out, and so is their scattering of phonons. That scattering would lower the lattice's part, above all where the spins are disordered. In our test at 300 K, MnF₂, MnO and MnTe, and NiO and Fe₂O₃ with a U, came out at 0.7 to 1.4 times their measured conductivities, but Cr₂O₃ at 3.4 times.", "The strongest bonds set the cubic forces' share, which says little of a loosely held atom.", "The carriers' medians are weighted by the heat that each mode carries, and that of the free path needn't be the product of the other two. These medians follow whichever modes still carry the heat, so more scattering can raise them.", "Branches are counted from the lowest at each wavevector.", "The phonons' mesh has 225 wavevectors, and a listed mode's share of the heat is that of all its equivalent wavevectors together. The modes nearest Γ also stand for the longer waves that the mesh misses, so their shares, and those of the lowest frequencies, depend on the mesh.", "Tunnelling between branches is in the conductivity, and is left out of the shares of the heat and of the medians.", "An element's sites are numbered in the order in which the structure lists them.", "The heat capacity and the diffusivity too are the vibrations' alone.", "Wavevectors q are in the reciprocal axes of the conventional cell.", "The remaining notes are on the crystal's structure and ground state.", "r²SCAN can choose the wrong magnetic order, or give one to a crystal that really has none."], "caution": "Some of these results are doubtful; see the notes after them.", "values": {"conductivity_W_per_m_K": 0.69, "conductivity_by_axis_W_per_m_K": {"a": 0.84, "b": 0.62, "c": 0.66}, "principal_conductivities_W_per_m_K": [0.58, 0.66, 0.84], "isotopically_pure_conductivity_W_per_m_K": 0.69, "conductivity_in_100_nm_grains_W_per_m_K": 0.59, "conductivity_by_axis_within_one_100_nm_grain_W_per_m_K": {"a": 0.72, "b": 0.53, "c": 0.55}, "frequency_below_which_heat_is_carried_in_100_nm_grains_cm-1": {"50%": 32, "90%": 91}, "percent_of_heat_by_the_lowest_three_branches_in_100_nm_grains": 70, "lattice_thermal_diffusivity_mm2_per_s": 0.43, "isochoric_heat_capacity_MJ_per_m3_K": 1.61, "heat_carriers": {"median_free_path_nm": 18, "median_speed_km_per_s": 2.1, "median_lifetime_ps": 8.7, "percent_of_heat_capacity_that_carries_half_the_heat": 0.31}, "frequency_below_which_heat_is_carried_cm-1": {"50%": 29, "90%": 77}, "percent_of_heat_by_frequency_cm-1": {"0 to 20": 27, "20 to 40": 44, "40 to 60": 13, "60 to 80": 7, "80 to 100": 3, "100 to 120": 2, "120 to 140": 1, "over 140": 4}, "percent_of_heat_by_branch": {"1": 24, "2": 36, "3": 17, "4": 2, "5": 3, "6": 2, "7 to 72": 16}, "modes_that_carry_the_most_heat": [{"branch": 3, "at": "q = (1/9, 0, 0)", "equivalent_wavevectors": 2, "frequency_cm-1": 23, "speed_km_per_s": 3.9, "lifetime_ps": 19, "percent_of_heat": 6.2}, {"branch": 2, "at": "q = (0, 0, 1/5)", "equivalent_wavevectors": 2, "frequency_cm-1": 19, "speed_km_per_s": 2.4, "lifetime_ps": 30, "percent_of_heat": 4.8}, {"branch": 2, "at": "q = (0, 1/5, −1/5)", "equivalent_wavevectors": 2, "frequency_cm-1": 19, "speed_km_per_s": 2.4, "lifetime_ps": 30, "percent_of_heat": 4.7}, {"branch": 2, "at": "q = (1/9, 0, 0)", "equivalent_wavevectors": 2, "frequency_cm-1": 14, "speed_km_per_s": 2.4, "lifetime_ps": 26, "percent_of_heat": 3.3}, {"branch": 2, "at": "q = (0, 1/5, 0)", "equivalent_wavevectors": 2, "frequency_cm-1": 19, "speed_km_per_s": 2.3, "lifetime_ps": 20, "percent_of_heat": 3.1}, {"branch": 3, "at": "q = (0, 1/5, −1/5)", "equivalent_wavevectors": 2, "frequency_cm-1": 33, "speed_km_per_s": 3.4, "lifetime_ps": 9.4, "percent_of_heat": 2.9}, {"branch": 1, "at": "q = (0, 1/5, −1/5)", "equivalent_wavevectors": 2, "frequency_cm-1": 19, "speed_km_per_s": 2.4, "lifetime_ps": 16, "percent_of_heat": 2.6}, {"branch": 1, "at": "q = (1/9, 0, 1/5)", "equivalent_wavevectors": 2, "frequency_cm-1": 20, "speed_km_per_s": 2.1, "lifetime_ps": 22, "percent_of_heat": 2.1}], "heat_capacity_weighted_anharmonic_linewidth_percent_of_frequency": 4.1, "cubic_forces_at_classical_thermal_displacements_percent_of_harmonic": 19, "four_phonon_percent_of_heat_carrying_phonons_scattering": 14, "tunnelling_percent_of_conductivity": 35}, "structure": {"cell": {"a": 6.327, "b": 10.187, "c": 10.208, "alpha": 119.58, "beta": 90.19, "gamma": 90.57}, "sites": [["La", "1a", 0, 0, 0], ["La", "1a", 0.0028, 0.0783, 0.4801], ["La", "1a", 0.0058, 0.6021, 0.0857], ["La", "1a", 0.4981, 0.4555, 0.7099], ["La", "1a", 0.5025, 0.8539, 0.6276], ["La", "1a", 0.5109, 0.3742, 0.2306], ["In", "1a", 0.4293, 0.8951, 0.186], ["In", "1a", 0.9302, 0.5648, 0.5232], ["Cr", "1a", 0.3081, 0.2293, 0.8611], ["Cr", "1a", 0.8068, 0.2321, 0.8585], ["S", "1a", 0.0279, 0.3207, 0.0904], ["S", "1a", 0.0678, 0.3574, 0.7673], ["S", "1a", 0.0908, 0.9976, 0.7207], ["S", "1a", 0.2594, 0.7423, 0.9376], ["S", "1a", 0.2633, 0.1437, 0.2819], ["S", "1a", 0.2631, 0.8019, 0.343], ["S", "1a", 0.3097, 0.5581, 0.5191], ["S", "1a", 0.5328, 0.4617, 0.9965], ["S", "1a", 0.5635, 0.0957, 0.945], ["S", "1a", 0.5915, 0.135, 0.6277], ["S", "1a", 0.7618, 0.3159, 0.4335], ["S", "1a", 0.7622, 0.7147, 0.7711], ["S", "1a", 0.7633, 0.6619, 0.3702], ["S", "1a", 0.809, 0.8924, 0.1868]], "relaxed_in": "r²SCAN", "starting_structure": "a guess, made by putting other elements into a known structure and scaling its cell"}, "ground_state": {"method": "r²SCAN", "program": "dft", "energy_above_hull_meV_per_atom": 28, "magnetic_order": "ferrimagnetic"}, "notes_on_the_results": {"notes": ["The direction of the lowest principal value lies 14° from the normal to a and c.", "The conductivity would be 12% higher without four-phonon scattering, and unchanged in the relaxation-time approximation.", "Our own correction for the longest sound waves, which phono3py's mesh samples poorly, gives 14% of the conductivity.", "The grains' walls are taken to scatter every phonon. The conductivity in grains includes 0.24 W/(m K) of tunnelling, which was calculated again with the walls' scattering added to the modes' widths. The values by axis within one grain include tunnelling.", "Tunnelling isn't calculated again for the mean values without four-phonon scattering and with one isotope of each element, but is held at 0.24 W/(m K).", "By the fitted force constants, the lowest optical mode at Γ is 38 cm⁻¹, with 58% of its kinetic energy on La (27% on La6 and 12% on La3) and 29% on S; and the lowest mode of the waves that double the cell, at q = (0, 1/2, 0), is 29 cm⁻¹, with 61% of its kinetic energy on La (20% on La6 and 17% on La3), 25% on S and 10% on In. Under 40 cm⁻¹ the fit can be off by tens of cm⁻¹, and can hide a weak instability. A mode can be low because its atoms are heavy, so these shares needn't show which atom is held most loosely.", "At 300 K its phonons are strongly damped. Heat then also shifts their frequencies, which is left out, and can change the value by a third or more.", "A separate calculation of its harmonic spectrum, by frozen waves, found no imaginary mode at its own wavevectors.", "The remaining notes are on the crystal's structure and ground state.", "The crystal's relaxation began in space group P6_3 with 24 atoms in the primitive cell, and didn't keep that symmetry.", "Its opposed Cr moments are equal, as in an antiferromagnet, and it counts as ferrimagnetic only because no symmetry relates their sites.", "Against the structure on which the magnetic orders were first compared, the lowest one's relaxation strains the crystal by up to 1.0% and shifts atoms by up to 0.25 Å.", "Without a U, the gap in r²SCAN of a compound with moments on an open d shell can be several times too narrow."]}, "run_times": {"this_property": ["Drawing of randomly displaced supercells: 13 s on 4 vCPUs (AMD EPYC).", "r²SCAN single point, 144 runs (spin-polarised): from 70 s (144 atoms, 2 k-points) to 9.8 min (240 atoms, 4 k-points) on 16 vCPUs (AMD EPYC), summing to 7.3 h.", "r²SCAN single point, 2 runs (240 atoms, 2×2×2 k-mesh, spin-polarised): 8.3 to 16 min each on 32 vCPUs (Intel Xeon).", "PBEsol+U single point, 4 runs (spin-polarised): from 36 s (48 atoms, 12 k-points) to 2.6 min (48 atoms, 48 k-points) on 16 vCPUs (AMD EPYC), summing to 4.8 min.", "PBEsol+U search for the lowest filling of the orbitals (48 atoms, 4 k-points, spin-polarised, light settings): 2.0 min on 16 vCPUs (AMD EPYC).", "PBEsol+U relaxation (48 atoms, 12 k-points, spin-polarised, 7 steps): 1.9 min on 16 vCPUs (AMD EPYC).", "PBEsol+U single point with band energies, 2 runs (24 atoms, 80 k-points, spin-polarised): 73 s (bands at 38 k-points) and 1.7 min (bands at 53 k-points) on 16 vCPUs (AMD EPYC).", "PBEsol+U DFPT permittivity and Born charges with their ground state (24 atoms, 45 k-points, further k-points of its own for the field's response, spin-polarised): 5.7 min on 16 vCPUs (AMD EPYC).", "phono3py and FourPhonon, phonon Boltzmann transport with three-phonon scattering and randomly sampled four-phonon processes, after a fit of force constants to given forces (24 atoms, 225 three-phonon q-points): 1.9 h on 16 vCPUs (AMD EPYC).", "Together these used 165 vCPU-hours."]}}